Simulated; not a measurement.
{"formula": "La2C", "space_group": "R-3m", "property": "relaxed structure and formation energy", "method": {"name": "r²SCAN+rVV10", "program": "dft", "known_error": "On layered crystals in our tests, it missed measured formation enthalpies by 0.08 eV per atom and volumes by 1.9% on average. Its competing phases and elements may have used one too. Put on one zero, their energies agreed within 0.13 meV per atom in nine of ten, but about one magnetic run in fifty ended in another state."}, "notes": ["A learned potential took the relaxation's first steps, and DFT finished it. No distortion of lower symmetry was looked for, except any that an order of spins or orbitals brings, so the crystal may be unstable against one.", "The hull is built from a list of measured and predicted phases of these elements, in the same method. Most of those were relaxed by a learned potential and then loosely by DFT, which in a few left the potential's cell as it was.", "The states at the Fermi level are averaged over about 0.1 eV.", "Our list of phases has no other structure of this formula, so none was compared."], "values": {"formation_energy_eV_per_atom": -0.22, "energy_above_hull_meV_per_atom": 0, "cohesive_energy_eV_per_atom": 5.61, "band_gap_eV": 0.0, "states_at_fermi_level_per_eV_per_atom": 0.6, "unenhanced_sommerfeld_coefficient_mJ_per_K2_per_mol_of_atoms": 1.41, "density_g_per_cm3": 5.8, "volume_Å3_per_atom": 27.65, "magnetic_order": "none", "dimensions_of_bonding": 2, "is_polar": false, "nearest_neighbours_Å": {"La–C": 2.59}, "neighbours": {"La": "3 C at 2.59 Å and 9 La (3 at 3.61 and 6 at 3.72 Å)", "C": "6 La at 2.59 Å [CLa₆ octahedron]"}, "lowest_mixture_of_other_formulas": [{"formula": "La4C5", "space_group": "Pbam", "share_of_atoms": 0.6, "formation_energy_eV_per_atom": -0.309, "structure_is_by_analogy": true}, {"formula": "La", "share_of_atoms": 0.4}], "energy_above_that_mixture_meV_per_atom": -35}, "structure": {"cell": {"a": 3.721, "c": 20.754}, "sites": [["La", "6c", 0, 0, 0.2635], ["C", "3a", 0, 0, 0]], "relaxed_in": "r²SCAN+rVV10", "before_relaxation": {"source": "a calculated one, made by putting other elements into a structure from the Materials Project or the Crystallography Open Database and relaxing it with the learned potential PET-OMat", "space_group": "R-3m", "cell": {"a": 3.719, "c": 20.382}, "sites": [["La", "6c", 0, 0, 0.2622], ["C", "3a", 0, 0, 0]]}}, "notes_on_the_results": {"notes": ["Through its 3 C, La shares edges with 3 La, and corners with 9 La (La–C–La 92 to 180°).", "The strongest bonds, judged by their lengths, form layers, and the shortest contact between those is La–La at 4.56 Å.", "The formation energy is relative to double hcp La and graphite.", "No lower state came from starting with parallel or opposed spins."]}, "run_times": {"relaxation_and_ground_state": ["r²SCAN+rVV10 single point, 8 runs: from 6 s to 13 s (both of those: 3 atoms, 400 k-points, spin-polarised, light settings) on 4 vCPUs (AMD EPYC), summing to 75 s.", "r²SCAN+rVV10 single point, 2 runs (6 atoms, 200 k-points, spin-polarised, light settings): 9 to 10 s each on 16 vCPUs (AMD EPYC).", "r²SCAN+rVV10 relaxation (3 atoms, 500 k-points, 5 steps): 10 s on 4 vCPUs (AMD EPYC).", "r²SCAN+rVV10 relaxation (3 atoms, 2,916 k-points, 5 steps): 13 s on 16 vCPUs (AMD EPYC).", "r²SCAN+rVV10 single point with band energies (3 atoms, 578 k-points, bands at 300 k-points): 11 s on 4 vCPUs (AMD EPYC).", "Together these used 15 vCPU-minutes."]}}